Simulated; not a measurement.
{"formula": "ZnSnF6", "space_group": "R-3", "property": "surface energy and band edges", "of": {"face": "(1 0 -1 4)", "termination": "half a plane of F, with half a plane of F at 0.71 Å and ZnSnF2 at 1.71 Å beneath it as cut"}, "method": {"name": "r²SCAN on a slab, with HSE06 for the band edges that are marked so", "program": "dft", "known_error": "In our tests on ten faces, ionisation energies were on average 0.4 eV off in HSE06 and 0.8 in r²SCAN, and up to 1.1 and 1.7 too low (MgO), and seven faces' affinities 0.3 and 0.4 eV off on average, and up to 0.9 and 1.2; the surface energy is untested."}, "notes": ["The band edges are the crystal's own, and leave out the face's states in the gap.", "The cut isn't flat, but goes round some atoms.", "The cut breaks 10.3 Zn–F (2.02 Å) bonds per nm², for the two new faces together.", "The slab is bare and stoichiometric. A learned potential (PET-OMat) chose its cut and starting positions, from which r²SCAN relaxed it, with its middle held. A reconstruction may have been missed.", "The values leave out spin–orbit coupling.", "The remaining notes are on the crystal's structure and ground state.", "The gap of a halide in r²SCAN is typically 25 to 35% too narrow, by our tests."], "structure": {"cell": {"a": 5.137, "c": 13.936}, "sites": [["Zn", "3a", 0, 0, 0], ["Sn", "3b", 0, 0, 0.5], ["F", "18f", 0.0037, 0.373, 0.2488]], "relaxed_in": "r²SCAN", "starting_structure": "a calculated one from the Materials Project", "slab": {"atoms": 48, "thickness_A": 16.5, "surface_cell": {"a": 5.14, "b": 7.53, "gamma": 90.0}}}, "values": {"surface_energy_J_per_m2": 0.71, "ionisation_energy_eV": 10.65, "electron_affinity_eV": 6.01, "ionisation_energy_hse06_eV": 12.05, "electron_affinity_hse06_eV": 5.69, "gap_at_face_eV": 3.85, "filled_surface_states_above_valence_top_eV": 0.8, "tensile_surface_stress_averaged_over_directions_N_per_m": 0.5, "outer_atoms_move_out_from_slab_middle_A": {"F": 0.05}}, "ground_state": {"method": "r²SCAN", "program": "dft", "energy_above_hull_meV_per_atom": 0, "magnetic_order": "none"}, "run_times": {"this_property": ["The learned potential PET-OMat, first guess at the structure, which DFT may not use (8 atoms): 17 s on 4 vCPUs (AMD EPYC).", "The learned potential PET-OMat, screening and relaxations of candidate slabs, 3 runs (at most 128 atoms): from 85 s (1 face) to 9.7 min (14 faces) on 16 vCPUs (AMD EPYC), summing to 13 min.", "r²SCAN relaxation in a fixed cell, 6 runs (cell with vacuum): from 14 s (24 atoms, 12 k-points, 5 steps) to 42 s (80 atoms, 8 k-points, 5 steps) on 16 vCPUs (AMD EPYC), summing to 2.5 min.", "r²SCAN single point, 6 runs: from 7 s (8 atoms, 108 k-points) to 20 s (32 atoms, 6 k-points, cell with vacuum) on 4 vCPUs (AMD EPYC), summing to 88 s.", "r²SCAN single point, 6 runs (cell with vacuum): from 11 s (48 atoms, 6 k-points) to 28 s (80 atoms, 12 k-points) on 16 vCPUs (AMD EPYC), summing to 1.7 min.", "r²SCAN single point with band energies, 3 runs (cell with vacuum): from 33 s (40 atoms, 16 k-points, bands at 38 k-points) to 63 s (80 atoms, 12 k-points, bands at 29 k-points) on 16 vCPUs (AMD EPYC), summing to 2.3 min.", "r²SCAN single point with band energies (8 atoms, 4×4×4 k-mesh, bands at 1 k-point): 6 s on 4 vCPUs (AMD EPYC).", "HSE06 single point (8 atoms, 4×4×4 k-mesh): 7 s on 16 vCPUs (AMD EPYC).", "HSE06 single point, 3 runs (cell with vacuum): from 2.7 min (24 atoms, 9 k-points) to 12 min (48 atoms, 6 k-points) on 16 vCPUs (AMD EPYC), summing to 18 min.", "Together these used 10 vCPU-hours.", "These runs were for 3 cuts of its faces together."]}}